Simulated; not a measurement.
{"formula": "YV6Sn4Ge2", "space_group": "P6/mmm", "property": "Bader charges", "method": {"name": "r²SCAN, with Bader's analysis of the density", "program": "our DFT code", "known_error": "In our tests on over 100 crystals, our DFT code's and VASP's mean charges of an element differed by 0.01 e in the median, and by about 0.3 e at most, in perchlorates, where our DFT code's match a calculation with all the electrons."}, "notes": ["Sites are numbered by element in the order of the structure's list, and are given only where an element's atoms differ by 0.05 e or more.", "A Bader charge is not an oxidation state: in a salt it's usually smaller, and in an alloy it also counts how the atoms share the space.", "Our own script averages the atoms' charges, and gives any maximum of the density on a bond between two like atoms of a non-metal or metalloid to those atoms.", "Electrons between the atoms, as in an electride, count as an atom's unless the density has a maximum there.", "The values leave out spin–orbit coupling.", "The remaining notes are on the crystal's structure and ground state.", "r²SCAN puts grey tin, the reference for Sn, about 0.1 eV per atom too far below white tin, the metal (against the real difference in Mehl et al., arXiv:2010.07168). So a metal's formation energy can be about 0.1 eV too high for each Sn atom, as our fit to measured intermetallics also finds, with a wide scatter. That changes its energy above the hull only where elemental Sn is a competing phase."], "caution": "The crystal's structure or ground state is in some doubt; see the notes after the results.", "structure": {"cell": {"a": 5.442, "c": 8.932}, "sites": [["Y", "1a", 0, 0, 0], ["V", "6i", 0.5, 0, 0.2346], ["Sn", "2d", "1/3", "2/3", 0.5], ["Sn", "2e", 0, 0, 0.3359], ["Ge", "2c", "1/3", "2/3", 0]], "relaxed_in": "r²SCAN", "starting_structure": "a calculated one from the Open Quantum Materials Database"}, "values": {"mean_charges_e": {"Y": 1.62, "V": 0.57, "Sn": -0.62, "Ge": -1.29}, "charges_of_unlike_sites_e": {"Sn1": -0.48, "Sn2": -0.77}, "mean_basin_volumes_Å3": {"Y": 15.1, "V": 12.7, "Sn": 23.6, "Ge": 21.5}}, "ground_state": {"method": "r²SCAN", "program": "our DFT code", "energy_above_hull_meV_per_atom": 14, "magnetic_order": "ferrimagnetic", "kind_of_order_is_decided_in_this_method": false}, "notes_on_the_results": {"notes": ["The remaining notes are on the crystal's structure and ground state.", "The magnetic order is undecided, since the lowest states are too close to rank with confidence. Only some starts reach its moments, and DFT often gives such a metal moments that the real one lacks, so this one's may not be real."]}, "run_times": {"this_property": ["Our DFT code, r²SCAN single point with Bader charges (13 atoms, 600 k-points, spin-polarised): 82 s on 16 vCPUs (AMD EPYC)."]}}